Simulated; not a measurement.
{"formula": "U2Al3C4", "space_group": "P6_3/mmc", "property": "optical response and colour of a metal", "method": {"name": "r²SCAN", "program": "dft", "known_error": "In our tests on 21 metals, its reflectance near 633 nm missed the measured one by 4 percentage points in the median, but by 19 to 28 in copper, TiN and AuAl₂, and in an earlier test by 38 in VN."}, "notes": ["The spectrum is that of independent particles, without local fields or spin–orbit coupling. The free electrons' damping isn't calculated, but taken as 0.1 eV. The transitions between bands are smeared by 0.1 eV, and their lifetimes, which would smooth peaks and dips, are left out.", "A reflectance is a flat surface's at normal incidence, and the colour is that of its mirror reflection in daylight. They and ε are means over polarisations. The film is free-standing and has that mean ε, and the sunlight is AM1.5G. The sphere is far smaller than the wavelength, and a value for a range is a mean over photon energy.", "These are the figures of the magnetic order that is given, and can change much with that order. The plasma energy and colour can be far off if the moments are false. Correlation, which makes the electrons of a narrow f band heavier, is left out, so the real plasma energies are probably lower. r²SCAN misplaces the f levels of uranium, so the transitions from or to them are unreliable.", "The lowest plasmon is taken as the first energy at which ε₁ rises through zero with an ε₂ under 2, or under 5 if that zero is sharp. The strongest peak of energy loss can lie far higher. Over 8 eV ε₁ often grazes zero, so the plasmon can be many eV wide, and another zero could have counted. Its energy hasn't been tested against measurement.", "The remaining notes are on the crystal's structure and ground state.", "A partly filled 5f shell has several states in r²SCAN, and a calculation can end in one that is up to 0.1 eV per atom above the lowest, with another gap and another ranking of the magnetic orders. In our tests, r²SCAN's volumes for metals with moments on uranium ran from 4% too small to 7% too large. In our tests against measurement, r²SCAN bound uranium's carbides too weakly, by 0.05 to 0.3 eV per atom, and most where they have least carbon.", "DFT can miss strong correlation in the 5f bands of uranium, so the real states at the Fermi level may be quite different.", "r²SCAN can give a metal moments that are too large, or that the real one lacks, and can choose the wrong order."], "caution": "The crystal's structure or ground state is in some doubt; see the notes after the results.", "values": {"unscreened_plasma_energy_of_free_electrons_eV": 1.43, "least_unscreened_plasma_energy_over_polarisations_eV": 0.45, "polarisation_of_plasmon_and_onset": "across c", "lowest_plasmon_eV": 17.6, "interband_onset_eV": null, "reflectance_percent": {"450 nm": 36, "550 nm": 40, "633 nm": 36, "650 nm": 36}, "permittivity_at_633_nm": {"ε1": 11, "ε2": 9.9}, "interband_ε2": {"0.5 eV": 7.3, "0.75 eV": 12, "1 eV": 13, "1.25 eV": 24, "1.5 eV": 8.8, "2 eV": 10, "3 eV": 10, "5 eV": 9.0}, "colour_CIELAB": {"L*": 69, "a*": -4, "b*": 3, "C*": 5}, "sunlight_absorbed_by_an_opaque_piece_percent": 60, "daylight_through_a_10_nm_film_percent": 35, "width_of_hyperbolic_range_eV": 0.0, "absorption_of_a_small_sphere_in_water_um2_per_um3": {"400 to 700 nm": 11, "700 to 1350 nm": 5.6}, "mean_interband_ε2_from_800_to_2500_nm": 14}, "structure": {"cell": {"a": 3.414, "c": 23.61}, "sites": [["U", "4f", "1/3", "2/3", 0.5635], ["Al", "2c", "1/3", "2/3", 0.25], ["Al", "4e", 0, 0, 0.165], ["C", "2a", 0, 0, 0], ["C", "2b", 0, 0, 0.25], ["C", "4f", "1/3", "2/3", 0.1358]], "relaxed_in": "r²SCAN", "starting_structure": "a calculated one from the Materials Project"}, "ground_state": {"method": "r²SCAN", "program": "dft", "energy_above_hull_meV_per_atom": 20, "magnetic_order": "antiferromagnetic"}, "notes_on_the_results": {"notes": ["The free electrons' plasma energy is 1.43 eV (1.7 across c and 0.5 along c). The plasmon is given for light polarised across c, where the crystal conducts best. That polarisation's ε₁ first rises through zero at 0.42 eV, but with an ε₂ of 15 that is too damped to count as a plasmon. The lowest zero that is sharp, or has little loss, is the plasmon at 17.60 eV.", "Up to 8 eV, the mean ε₂ of the transitions between bands has local peaks of 24 at 1.2 eV, 12 at 2.3 eV, 11 at 3.9 eV and 11 at 7.4 eV. For light polarised across c, the ε₂ of the transitions between bands is already over 1 at 0.3 eV, the lowest energy that is looked at, so no onset is given. A clear window, in which it stays under 1 just above the plasmon, is looked for only where the plasmon lies under 5 eV.", "At 633 nm, by axis, ε is 13 + 12i across c and 7.3 + 5.3i along c. Depending on the polarisation, it reflects 41% across c and 27% along c, a contrast of 14 points.", "Between 0.5 and 5 eV, a small sphere of it in water absorbs with its most prominent peak at 1.46 eV, where its cross-section for each volume is 11 μm² per μm³ and ε is 0.43 + 9.4i for the polarisation that absorbs most. By 5 eV that cross-section has risen further, to 40. The sphere's plasmon needs ε₁ near −3.5 and a small ε₂.", "From 7.40 eV to 7.60 eV, ε₁ is negative for one polarisation and positive for another, and that is the widest of several such stretches. But to count as hyperbolic it has to be larger in size than ε₂ in both, and no such range is 0.05 eV wide. Within that stretch it comes nearest at 7.50 eV, where ε is 0.83 + 10i across c and −0.76 + 10i along c.", "The remaining notes are on the crystal's structure and ground state.", "The crystal's relaxation began in space group P6_3mc with 18 atoms in the primitive cell, and ended within 0.03 Å of the higher symmetry of space group P6_3/mmc.", "The ground state's moments on uranium are the spins alone, without the orbital moments that spin–orbit coupling brings. The real moments on uranium, and their order, may be quite different, and in many such metals they vanish."]}, "run_times": {"this_property": ["r²SCAN single point with independent-particle optics (18 atoms, 675 k-points, 123 empty bands, spin-polarised): 27 min on 16 vCPUs (AMD EPYC)."]}}